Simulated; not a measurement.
{"step": "Mo(CH2CHCH2)4* → Mo(CH2CHCH2)3* + CH2CHCH2*", "covered_by": "H*, 20 in the cell, or 11.4 a nm²", "face": "Mo(110)", "about": "Part of a network of reactions for the thermal atomic layer deposition of Mo on itself. The slab was cut from the crystal at rev-vdW-DF2's lattice (a = 3.149 Å), and is 6.7 Å thick, with its lowest 50% of atoms held. In rev-vdW-DF2's tests of this slab with Cl, CO and an adatom, a finer k-mesh than the energies' moved an energy of adsorption by up to 0.03 eV (1.5%), a wider cell (where the site was the same) by 0.02 eV (0.8%), and more held layers by 0.02 eV (0.9%), where the percentages are of those energies' mean size. ", "method": "Plane-wave PAW DFT in our DFT code. rev-vdW-DF2 made the structures and vibrations, from starts that learned potentials proposed, and r²SCAN+rVV10, optB88-vdW and RPBE are single points on those structures. optB88-vdW is close kin to rev-vdW-DF2, so their agreement shows little. RPBE has no dispersion, so it binds large fragments too weakly, to the slab and to each other. A star marks what is adsorbed. Energies are electronic, with no zero-point energy unless they say so. PET-MAD ran with D3 dispersion. The slab is Mo100, with its lowest 50 atoms held, in a cell of 1.75 nm² by 27.5 Å, with a dipole correction. Its k-mesh is 2×2 shifted for structures and 3×3 for energies, which are extrapolated from a Gaussian smearing of 0.2 eV. Each energy had a search for lower electronic states. rev-vdW-DF2's also tested for a magnet, and the other methods have spin only where it found one. In a bond or a structure the slab's atoms are marked (s) and the layer's (l), and z is from the slab's highest atom under the layer alone. Atoms count as bonded within 1.22 times the sum of their covalent radii plus 0.1 Å, and hollows of different stacking aren't told apart. Wavenumbers are with the slab held still, so by the reduced mass the stretch of a bond to one of its atoms is too low, by up to about half where that atom is much the lighter. The layer is held still too, so the stretch of a heavy atom's bond to one of its light atoms can be several times too low. The layer's copies are spectators, and whatever the equation names is added to them. Every structure has that same count, which stay whole on the slab but are arranged anew, and its energy is taken against the layer alone, as its own search arranged it, which needn't be the lowest way. What is added can squeeze the spectators into the rest of a small cell, which can cost more than on a wide face at this coverage. Only a metal atom that is added, bare or in a complex, may bond to spectators, and not if one of its ligands is their like. Any other bond to one counts as another species, and so as another step. Whether such a layer would form, or last at a process's temperature, isn't tested here. Each reactant and product is at its lowest found, in a cell of its own with the whole layer. But Mo(CH2CHCH2)4* was sought by landing the free molecule, so a lower form may lie behind a barrier. A path may pass through such a form, and the values still count from the given one.", "the_layer_alone_in_rev-vdW-DF2": {"copies_by_their_bonds": {"H to 3 Mo": 20}}, "search": "The learned potential PET-MAD began 32 scans, tried tops in 64 further arrangements of the spectators, and refined the lowest. DFT tried 3 of its lowest paths, and a lower one may exist. Moves between sites, of the spectators too, are taken to be faster than the step.", "known_errors": ["Against 15 barriers of small molecules on Ru, Rh, Ir and NiAl, derived from measurements (three are those of functionals that match molecular beams, one of them RPBE), the mean absolute error was 0.41 eV (46% of the mean size) in rev-vdW-DF2, 0.50 (55%) in r²SCAN+rVV10, 0.35 (39%) in optB88-vdW and 0.16 (18%) in RPBE. On average rev-vdW-DF2 put the 7 from the gas 0.56 eV (77%) too low, the 5 splittings on the surface 0.29 eV (31%) too low and the 3 recombinations 0.28 eV (22%) too high. In rev-vdW-DF2, 29 differences between them of over 0.2 eV (0.87 on average) were 58% off, and 86% had the right sign. So rev-vdW-DF2 missed our pass mark (0.2 eV and 25%, with differences under 50% off and 85% right in sign). RPBE met it. Trends between faces are barely tested. No measured case had a halogen, a precursor or a large ligand, or was on Mo or a silicide.", "In all 26 whole reactions that were checked against tabulated enthalpies (of metal halides, carbonyls and RuO₄), all four methods put the way from the gaseous precursor to the film too far uphill, by a mean 1.6 to 1.9 eV a molecule (47% to 57% of the mean size). Their spread doesn't show this error, and how it's shared among the steps is unknown.", "That check is of clean faces. Among spectators only two values were checked, water's binding among O on Ru and CO's barrier to burning among O on Rh (with 0.44 of a layer, against the measured 0.5), and the mean absolute error was 0.18 eV (20% of the mean size) in rev-vdW-DF2, 0.33 (37%) in r²SCAN+rVV10, 0.18 (21%) in optB88-vdW and 0.27 (30%) in RPBE. These are too few for a pass.", "A lower arrangement may exist. A fragment that is no step's reactant has seldom had such a start.", "Of 161 random states and tops on covered faces, a search twice as long from another seed found one lower by over 0.1 eV for 29 (18%), by 1.12 eV at most, and only a higher one for 25. It found one for 1 of the 2 that had none.", "In 14 random cases with no spin in the narrower cells, VASP's r²SCAN+rVV10 gave the saddles' heights over their two ends within 0.008 eV of this program's on average (1.0% of their mean size), and 0.04 eV at worst."], "outcome": "The top is a saddle that was converged on DFT's forces, with a negative curvature along its mode. DFT relaxations from its two sides gave the structures before and after it. Those could stop at 0.05 eV/Å, so either may be a shelf and no true minimum.", "top_above_the_reactants_eV": {"covered": {"r²SCAN+rVV10": 1.09, "optB88-vdW": 1.06, "RPBE": 0.91}, "clean": {"rev-vdW-DF2": 0.66, "r²SCAN+rVV10": 0.64, "optB88-vdW": 0.55, "RPBE": 0.44}}, "top_above_the_free_molecule_eV": {"covered": {"r²SCAN+rVV10": -0.96, "optB88-vdW": -0.22, "RPBE": 1.66, "signs": "differ, but only by RPBE's"}, "clean": {"rev-vdW-DF2": -1.75, "r²SCAN+rVV10": -2.31, "optB88-vdW": -1.61, "RPBE": 0.17}}, "rise_of_the_top_from_the_clean_face_eV": {"optB88-vdW": 1.39, "RPBE": 1.49, "signs": "agree"}, "rates": {"about": "By transition-state theory, at kT/h over the highest in free energy of the top and the two sides, with no tunnelling, diffusion or count of equivalent paths. Where two fragments meet, a constant is per site, and is to be multiplied by both coverages. The adsorbate's atoms vibrate harmonically on a rigid slab, with imaginary modes and those under 50 cm⁻¹ raised to that, which understates the entropy of what is loosely bound. They leave out the layer's own vibrations and the entropy of its arrangements. The products apart have no energy here, so no rise to them is counted.", "°C": [200, 300, 400], "forward": {"rev-vdW-DF2_zero_point_change_to_the_top_eV": -0.02, "rev-vdW-DF2_prefactor_over_the_top_at_300_°C_per_s": "1.1e+13", "log10_rate_constant_per_s": {"rev-vdW-DF2": [1.2, 3.3, 4.8], "r²SCAN+rVV10": [1.6, 3.6, 5.1], "optB88-vdW": [1.9, 3.9, 5.3], "RPBE": [3.6, 5.3, 6.5], "range": [2.4, 2.0, 1.7], "range_without_RPBE": [0.7, 0.6, 0.5]}}, "from_the_gas": {"about": "Of an ideal gas that is trapped at every collision, and then either leaves or takes this step, on 15 sites a nm². It assumes a free way to where the path begins, which may be a ready hole in the layer, so the real chance may be orders of magnitude lower.", "collisions_per_site_and_s_at_10_Pa": [5000.0, 4500.0, 4200.0], "log10_chance_per_collision_if_the_way_in_is_free": {"rev-vdW-DF2": [0.0, 0.0, 0.0], "r²SCAN+rVV10": [0.0, 0.0, 0.0], "optB88-vdW": [0.0, -0.1, -0.4], "RPBE": [-18.8, -16.1, -14.2], "range": [18.8, 16.1, 14.2], "range_without_RPBE": [0.0, 0.1, 0.4]}}}, "in_rev-vdW-DF2": {"apart": {"Mo(CH2CHCH2)4*": "C to 3 Mo (×3); C to 1 Mo (×2); H to 1 Mo (×2); C to 2 Mo"}, "along_the_path": {"before": {"eV_against_the_top_on_the_structures_mesh": -0.4, "parting_Mo1–C5_Å": 2.14, "bonded": "C to 2 Mo (×2); C to 1 Mo; H to 1 Mo (×2); C to 3 Mo (×2)"}, "top": {"eV_against_the_top_on_the_structures_mesh": 0.0, "parting_Mo1–C5_Å": 2.78, "bonded": "C to 3 Mo (×2); C to 1 Mo; C to 2 Mo (×2); H to 1 Mo"}, "after": {"eV_against_the_top_on_the_structures_mesh": -0.16, "parting_Mo1–C5_Å": 3.76, "bonded": "C to 3 Mo (×3); H to 1 Mo (×3); C to 1 Mo; C to 2 Mo"}}, "at_the_top": {"bonds_to_the_slab_Å": {"C2–Mo(s)": [2.35, 2.36, 2.55], "C5–Mo(s)": [2.2], "C7–Mo(s)": [2.33, 2.61], "C13–Mo(s)": [2.21, 2.57], "C15–Mo(s)": [2.34, 2.41, 2.49], "H17–Mo(s)": [2.08]}, "own_bonds_Å": {"C2–C5": 1.47, "C5–C7": 1.46, "Mo1–C10": 2.19, "C10–C13": 1.51, "C13–C15": 1.51, "C15–H17": 1.14, "Mo1–C18": 2.24, "Mo1–C21": 2.17, "C18–C21": 1.43, "Mo1–C23": 2.19, "C21–C23": 1.44, "Mo1–C26": 2.22, "Mo1–C29": 2.26, "C26–C29": 1.43, "Mo1–C31": 2.46, "C29–C31": 1.4}, "bader_charge_e": -1.48, "bader_charges_e": {"Mo1": 1.28, "C2": -0.4, "C5": -0.23, "C7": -0.33, "C10": -0.27, "C13": -0.3, "C15": -0.43, "C18": -0.16, "C21": -0.13, "C23": -0.26, "C26": -0.2, "C29": -0.13, "C31": -0.19}, "work_function_eV": {"the_layer_alone": 4.84, "with_it": 4.0}, "moment_of_the_cell_μB": 0.89, "wavenumbers_cm-1": "45i 42 53 65 77 120 137 148 160 183 196 216 219 247 258 261 323 334 341 355 361 369 385 393 409 436 442 448 478 502 564 585 617 632 640 643 659 715 722 740 768 824 833 862 880 884 892 903 907 921 939 946 953 965 984 995 1002 1025 1031 1103 1112 1123 1154 1165 1188 1198 1227 1228 1254 1306 1343 1350 1360 1378 1381 1417 1439 1449 1504 2489 2527 2657 2770 2773 2798 2916 2922 2934 2951 2964 2995 3005 3021 3032 3039 3057 3094 3099 3123", "to_the_nearest_spectators_Å": ["H4–H(l) 2.22", "H9–H(l) 2.31", "H3–H(l) 2.31"], "structure_Å": "Mo1 0.00 0.00 4.42; C2 -0.45 -2.15 1.73; H3 -0.57 -3.21 2.08; H4 -1.35 -1.59 2.07; C5 0.79 -1.52 2.23; H6 0.82 -0.44 2.45; C7 2.04 -2.22 1.95; H8 2.96 -1.78 2.37; H9 2.02 -3.31 2.20; C10 -0.75 1.26 2.78; H11 -1.65 1.78 3.17; H12 -1.16 0.46 2.09; C13 0.07 2.26 2.00; H14 -0.18 3.31 2.29; C15 1.55 2.12 1.76; H16 2.11 1.47 2.45; H17 2.03 3.15 1.93; C18 0.94 1.92 5.09; H19 0.33 2.56 5.73; H20 1.42 2.44 4.26; C21 1.57 0.79 5.68; H22 1.47 0.56 6.74; C23 2.15 -0.16 4.77; H24 2.51 -1.12 5.17; H25 2.76 0.20 3.92; C26 -1.29 0.22 6.21; H27 -0.87 0.12 7.21; H28 -1.83 1.15 6.02; C29 -1.72 -0.96 5.53; H30 -1.40 -1.93 5.93; C31 -2.26 -0.95 4.24; H32 -2.48 -1.89 3.75; H33 -2.81 -0.08 3.87; Mo(s) -0.75 -3.97 -0.02; Mo(s) -1.70 -1.38 -0.11; Mo(s) 1.00 -1.41 0.04; Mo(s) 2.02 -3.94 -0.01; Mo(s) 0.22 1.29 0.03; Mo(s) -0.81 3.71 0.06; Mo(s) 2.83 1.16 -0.05; Mo(s) 1.98 3.77 -0.06; H(l) -3.17 -2.36 1.06; H(l) 3.27 -4.89 1.06; H(l) 0.56 -4.91 1.01"}}, "notes": ["In RPBE the reactant lies above the free molecule at this structure, so barriers and rates from that state mean little there."], "doubts": ["The barrier to getting through the layer from the gas has no estimate here, and may be what limits this step."], "run_times": ["a search for a fragment's layers with the learned potential PET-MAD (142 atoms): 2,122 s on 16 vCPUs (AMD EPYC).", "anneals by molecular dynamics, and relaxations with a learned potential, and not DFT (120 atoms): 104 s on one shared H100.", "relaxations with a learned potential, and not DFT (120 atoms): 1 s on one shared H100.", "rev-vdW-DF2 relaxation of a slab in our DFT code, 4 runs (120 atoms): 72 to 83 s each on 16 vCPUs (AMD EPYC).", "rev-vdW-DF2 single point on a slab in our DFT code, with a search for lower electronic states, 3 runs (120 atoms): 57 to 734 s each on 16 vCPUs (AMD EPYC).", "a search for a fragment's poses with the learned potential PET-MAD (133 atoms): 1,931 s on 16 vCPUs (AMD EPYC).", "a search for a step's saddles with the learned potential PET-MAD, 2 runs (133 to 153 atoms): 2,760 to 2,820 s each on 16 vCPUs (AMD EPYC).", "a search for a fragment's poses among spectators with the learned potential PET-MAD (153 atoms): 516 s on 16 vCPUs (Intel Xeon).", "rev-vdW-DF2 search for a saddle and its ends in our DFT code, with the learned potential PET-MAD choosing the steps (153 atoms): 21,918 s on 16 vCPUs (Intel Xeon).", "r²SCAN+rVV10 single point on a slab in our DFT code, with a search for lower electronic states (120 atoms): 262 s on 16 vCPUs (AMD EPYC).", "optB88-vdW single point on a slab in our DFT code, with a search for lower electronic states (120 atoms): 132 s on 16 vCPUs (AMD EPYC).", "RPBE single point on a slab in our DFT code, with a search for lower electronic states (120 atoms): 77 s on 16 vCPUs (AMD EPYC).", "rev-vdW-DF2 single point on a slab in our DFT code, with a search for lower electronic states (153 atoms): 436 s on 32 vCPUs (Intel Xeon).", "r²SCAN+rVV10 single point on a slab in our DFT code, with a search for lower electronic states (153 atoms): 781 s on 32 vCPUs (Intel Xeon).", "optB88-vdW single point on a slab in our DFT code, with a search for lower electronic states (153 atoms): 367 s on 32 vCPUs (Intel Xeon).", "RPBE single point on a slab in our DFT code, with a search for lower electronic states (153 atoms): 464 s on 32 vCPUs (Intel Xeon).", "rev-vdW-DF2 force constants of an adsorbate by finite differences in our DFT code, 6 runs (153 atoms): 2,813 to 5,407 s each on 16 vCPUs (AMD EPYC, Intel Xeon)."]}